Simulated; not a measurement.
{"material": "amorphous Si₅₆H₃₁N₁₃ at 2.288 g/cm³", "family": "covalent amorphous films", "design": {"base": "Si", "second": "H", "second_percent": 31, "third": "N", "third_percent": 13, "fourth": null, "fourth_percent": 0, "packing": 100}, "nominal_atomic_percent": {"H": 31.0, "N": 13.0, "Si": 56.0}, "method": "One cell of this glass, which learned potentials quenched from the melt and DFT then relaxed. One cell's values scatter about the glass's. Springs hindered gas molecules from forming while it was hot, and where there is Si they also hinder any O from bonding to C or H. The density is an input. So fast a quench leaves far more dangling bonds than a real film has, and the composition may really crystallise or unmix. VASP then calculated the cells in r²SCAN+rVV10 at one k-point, without spin. A cell counts as relaxed if no force is over 0.15 eV/Å. A learned potential proposes how the ions follow a strain or a field, and directions in which it slides are pinned. That can leave one cell's modulus a fifth too high. The moduli are Voigt's averages, an upper bound. Neighbours are counted within 0.4 Å of the sum of their covalent radii but not across four-membered rings, and their means are over the atoms other than hydrogen. The mean bond length averages each kind of bond's median, and leaves out bonds to hydrogen. The formation energy is from the elements' crystals and molecules, whose runs had their own cutoff and k-meshes, with no correction. The electrons' responses are plain r²SCAN's. The spectrum is of independent electrons on a finer mesh, with the empty bands raised by HSE06's shift. The index is at 633 nm, from ε∞ in a finite field, with that spectrum's dispersion. A defect's absorption can pull a cell's index below √ε∞.", "check_against_measurements": {"summary": "Against measurements on deposited films, at their measured densities, this method's mean error, and its root-mean-square error in a change, were: Young's modulus 15% high and 31% (9 cases, and 4 with no value); index 31% high and 76% (10 cases, and 7 with no value); dielectric constant κ 4% low and 23% (13 cases, and 1 with no value). Over amorphous materials of all sorts, they were 1% high and 2% for 50 bond lengths, and 1% high and 13% for 53 coordination numbers. The index did no better than predicting no change. No formation energy or thermal conductivity was compared.", "properties": {"Young's modulus": {"bar": "missed, with an error in a change of 31%, against a bar of 22% and 143% for predicting no change", "least_change_taken_as_resolved": "37%"}, "dielectric constant κ": {"bar": "missed, with an error in a change of 23%, against a bar of 15% and 40% for predicting no change", "least_change_taken_as_resolved": "27%"}, "mean bond length": {"bar": "missed, with an error in a change of 2.7% among films, against a bar of 2% and 22% for predicting no change", "least_change_taken_as_resolved": "4%"}, "mean coordination number": {"bar": "missed, with an error in a change of 13% (15% among films), against a bar of 10% and 69% for predicting no change", "least_change_taken_as_resolved": "17%"}}, "failed": {"refractive index": "an error in a change of 76%, against a bar of 3.5% and 18% for predicting no change"}}, "atoms_in_the_cell": {"H": 40, "N": 16, "Si": 72}, "density_g_per_cm3": 2.288, "youngs_modulus_gpa": 94.295, "mean_coordination": 3.852, "mean_bond_length_angstrom": 2.14, "formation_energy_ev_per_atom": -0.065, "pressure_gpa": 6.749, "bulk_modulus_gpa": 79.527, "shear_modulus_gpa": 36.201, "failures": [], "structure_from_the_learned_potential": {"cubic_cell_side_angstrom": 11.839, "positions_angstrom": {"H": [[9.369, 10.124, 5.573], [7.971, 10.485, 4.036], [2.523, 1.178, 1.005], [3.957, 10.115, 0.692], [5.337, 8.475, 9.361], [5.738, 8.46, 11.279], [7.2, 11.508, 6.481], [6.568, 8.779, 3.225], [4.649, 0.011, 1.431], [0.46, 2.889, 4.933], [6.667, 6.552, 2.79], [5.705, 9.879, 1.857], [5.747, 6.939, 4.283], [9.964, 2.032, 1.307], [0.806, 9.753, 10.533], [10.312, 2.075, 3.598], [8.52, 7.586, 9.826], [9.055, 8.602, 0.433], [10.355, 10.036, 7.753], [3.103, 8.635, 3.544], [9.372, 9.847, 9.476], [4.846, 8.484, 1.768], [7.964, 9.99, 1.738], [0.761, 8.18, 9.43], [0.259, 1.691, 2.358], [2.923, 8.549, 10.462], [10.55, 10.757, 11.014], [1.595, 8.535, 1.563], [7.474, 9.036, 8.234], [5.052, 10.273, 10.139], [2.923, 0.002, 7.816], [4.403, 8.093, 5.58], [0.793, 10.349, 7.768], [3.012, 9.964, 9.082], [2.762, 10.073, 11.36], [7.074, 9.778, 10.213], [10.659, 8.566, 10.276], [9.117, 6.336, 4.117], [10.781, 9.302, 1.089], [1.936, 3.671, 7.225]], "N": [[4.767, 9.495, 1.864], [4.706, 10.495, 4.532], [0.628, 11.169, 0.868], [4.812, 8.063, 8.595], [9.174, 7.856, 6.694], [10.115, 11.36, 2.535], [9.311, 0.466, 5.23], [0.295, 9.653, 3.309], [4.466, 10.252, 6.993], [0.219, 0.351, 4.381], [2.332, 8.344, 7.263], [2.065, 10.463, 5.478], [3.314, 10.748, 0.062], [11.667, 8.876, 5.891], [2.561, 11.087, 2.852], [6.839, 8.934, 5.775]], "Si": [[2.21, 6.605, 7.279], [1.267, 10.869, 4.023], [1.396, 7.29, 0.78], [3.787, 9.905, 3.234], [0.911, 1.564, 5.466], [0.632, 2.971, 1.725], [10.578, 5.526, 10.916], [7.763, 0.228, 7.944], [4.895, 5.751, 4.455], [9.591, 1.209, 6.819], [1.731, 7.674, 10.422], [4.464, 11.526, 10.65], [4.118, 2.343, 3.551], [2.278, 5.724, 9.421], [5.996, 5.53, 9.914], [4.176, 5.603, 6.576], [11.375, 10.328, 1.924], [3.645, 9.162, 8.038], [5.884, 3.692, 4.226], [0.234, 5.705, 6.461], [3.638, 11.182, 5.78], [5.638, 2.9, 0.476], [3.05, 0.67, 9.137], [7.441, 4.195, 0.989], [3.566, 6.362, 1.001], [2.235, 11.603, 1.25], [9.724, 3.611, 3.981], [9.997, 2.024, 11.649], [4.232, 2.552, 8.739], [7.601, 9.069, 4.23], [5.718, 6.689, 7.972], [7.644, 3.973, 9.337], [7.16, 6.402, 1.412], [2.956, 5.812, 3.231], [8.165, 10.635, 9.712], [8.389, 0.358, 11.374], [7.283, 0.919, 2.885], [9.248, 4.678, 7.863], [10.112, 9.292, 6.505], [1.229, 9.494, 6.644], [3.718, 4.128, 0.431], [8.912, 3.339, 6.12], [0.777, 6.145, 4.18], [0.404, 2.577, 11.239], [2.669, 3.654, 2.403], [7.496, 8.055, 7.114], [5.588, 7.037, 11.709], [3.981, 4.387, 10.041], [5.197, 9.323, 5.715], [10.19, 6.707, 7.512], [6.725, 2.628, 6.1], [9.997, 7.367, 9.733], [0.862, 0.912, 9.716], [11.344, 4.731, 2.796], [6.483, 2.091, 8.509], [11.743, 1.562, 7.609], [11.585, 8.29, 4.235], [9.19, 7.5, 1.411], [3.223, 1.601, 5.481], [8.571, 11.35, 1.695], [0.449, 4.444, 9.897], [11.127, 6.283, 1.122], [0.162, 10.985, 11.017], [9.379, 7.752, 3.701], [10.415, 0.498, 3.927], [5.264, 1.212, 1.998], [3.382, 3.44, 6.867], [6.242, 1.235, 10.861], [8.947, 3.959, 11.184], [7.554, 0.648, 5.118], [11.446, 3.862, 7.848], [7.754, 3.19, 2.959]]}}, "structure_relaxed_by_dft": {"cubic_cell_side_angstrom": 11.839, "positions_angstrom": {"H": [[9.366, 10.021, 5.331], [7.936, 10.413, 3.933], [2.562, 1.205, 1.038], [3.951, 10.108, 0.696], [5.266, 8.434, 9.443], [5.693, 8.476, 11.315], [6.61, 11.24, 5.419], [6.539, 8.676, 3.199], [4.741, 11.833, 1.522], [0.482, 2.907, 4.963], [6.723, 6.503, 2.796], [5.66, 9.885, 1.848], [5.709, 6.998, 4.258], [9.981, 2.11, 1.332], [0.866, 9.761, 10.56], [10.334, 2.069, 3.641], [8.522, 7.593, 9.832], [9.086, 8.642, 0.448], [10.237, 10.259, 7.571], [3.016, 8.565, 3.473], [9.457, 9.914, 9.396], [4.847, 8.454, 1.737], [7.932, 10.051, 1.726], [0.738, 8.181, 9.44], [0.242, 1.646, 2.359], [2.916, 8.578, 10.485], [10.576, 10.774, 10.993], [1.599, 8.546, 1.56], [7.372, 9.045, 8.246], [5.116, 10.26, 10.165], [2.983, 0.05, 7.817], [4.387, 8.025, 5.662], [0.75, 10.365, 7.806], [3.025, 9.997, 9.11], [2.772, 10.121, 11.342], [7.191, 9.847, 10.14], [10.675, 8.598, 10.274], [9.153, 6.282, 4.067], [10.779, 9.328, 1.084], [1.993, 3.638, 7.325]], "N": [[4.736, 9.461, 1.849], [4.628, 10.392, 4.516], [0.642, 11.189, 0.869], [4.78, 8.059, 8.629], [9.154, 7.911, 6.733], [10.124, 11.384, 2.559], [9.313, 0.402, 5.298], [0.275, 9.665, 3.327], [4.46, 10.238, 6.987], [0.212, 0.37, 4.415], [2.313, 8.363, 7.286], [2.041, 10.473, 5.509], [3.333, 10.774, 0.07], [11.64, 8.889, 5.901], [2.544, 11.077, 2.864], [6.813, 8.862, 5.742]], "Si": [[2.222, 6.618, 7.276], [1.255, 10.88, 4.051], [1.392, 7.299, 0.772], [3.729, 9.837, 3.206], [0.92, 1.579, 5.506], [0.64, 2.927, 1.749], [10.618, 5.552, 10.883], [7.741, 0.268, 7.885], [4.933, 5.759, 4.436], [9.591, 1.201, 6.886], [1.738, 7.681, 10.411], [4.541, 11.522, 10.679], [4.164, 2.367, 3.602], [2.314, 5.733, 9.417], [5.965, 5.54, 9.954], [4.184, 5.613, 6.555], [11.374, 10.356, 1.929], [3.644, 9.181, 8.062], [5.96, 3.721, 4.195], [0.227, 5.718, 6.483], [3.642, 11.167, 5.771], [5.675, 2.884, 0.572], [3.117, 0.68, 9.158], [7.508, 4.202, 0.941], [3.549, 6.325, 1.017], [2.249, 11.624, 1.263], [9.754, 3.573, 4.004], [10.018, 2.034, 11.673], [4.311, 2.552, 8.752], [7.568, 9.016, 4.197], [5.696, 6.692, 7.998], [7.62, 4.021, 9.346], [7.188, 6.399, 1.401], [2.965, 5.785, 3.255], [8.278, 10.747, 9.663], [8.442, 0.351, 11.424], [7.358, 0.958, 3.036], [9.199, 4.7, 7.808], [10.058, 9.354, 6.421], [1.194, 9.51, 6.677], [3.731, 4.084, 0.462], [8.854, 3.291, 6.105], [0.78, 6.146, 4.193], [0.424, 2.591, 11.249], [2.675, 3.617, 2.436], [7.469, 8.075, 7.131], [5.57, 7.047, 11.735], [3.97, 4.346, 10.077], [5.173, 9.276, 5.72], [10.167, 6.727, 7.504], [6.639, 2.629, 6.125], [10.004, 7.402, 9.725], [0.921, 0.928, 9.721], [11.368, 4.709, 2.798], [6.551, 2.072, 8.655], [11.742, 1.582, 7.645], [11.577, 8.29, 4.247], [9.216, 7.518, 1.399], [3.236, 1.6, 5.509], [8.558, 11.408, 1.73], [0.484, 4.454, 9.891], [11.139, 6.258, 1.113], [0.192, 10.995, 11.012], [9.368, 7.721, 3.699], [10.388, 0.448, 3.995], [5.334, 1.201, 2.109], [3.419, 3.437, 6.893], [6.294, 1.239, 10.926], [9.001, 3.966, 11.122], [7.488, 0.563, 5.317], [11.41, 3.884, 7.868], [7.808, 3.205, 2.904]]}}, "run_times": ["melt and quenches on learned NEPs in LAMMPS, and an anneal on PET-MAD-S 1.6, 6 runs (127 to 128 atoms): 4,042 to 6,439 s each on 4 vCPUs (AMD EPYC, Intel Xeon).", "r²SCAN+rVV10 relaxation in VASP, 6 runs (127 to 128 atoms): 696 to 1,793 s each on 16 vCPUs (AMD EPYC, Intel Xeon).", "r²SCAN response to a field in VASP, 3 runs (127 to 128 atoms): 939 to 2,544 s each on 16 vCPUs (AMD EPYC, Intel Xeon).", "r²SCAN+rVV10 force constants in VASP, 3 runs (127 to 128 atoms): 529 to 1,428 s each on 16 vCPUs (AMD EPYC, Intel Xeon).", "r²SCAN+rVV10 elastic constants in VASP, 6 runs (127 to 128 atoms): 865 to 1,863 s each on 16 vCPUs (AMD EPYC, Intel Xeon).", "HSE06 levels in VASP, 4 runs (127 to 128 atoms): 108 to 167 s each on 16 vCPUs (AMD EPYC, Intel Xeon).", "r²SCAN optical spectrum in VASP, 4 runs (127 to 128 atoms): 524 to 692 s each on 16 vCPUs (AMD EPYC, Intel Xeon).", "r²SCAN response to a field in VASP, with no result: 102 s on 16 vCPUs (AMD EPYC)."]}